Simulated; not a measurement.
{"formula": "Zn2FeSbO6", "space_group": "P2_1/m", "property": "altermagnetism and spin splitting", "method": {"name": "r²SCAN+U (U = 2.5 eV on Fe)", "program": "dft", "known_error": "Its classing of a given order agreed with a second analysis for all 137 antiferromagnets in our tests, so it is as sure as the calculated order and structure."}, "notes": ["The values leave out spin–orbit coupling.", "The remaining notes are on the crystal's structure and ground state.", "In our tests on oxides, the gap in r²SCAN with a U missed measured ones by 0.5 eV on average, and was about as often too wide as too narrow.", "r²SCAN+U can choose the wrong magnetic order, or give one to a crystal that really has none."], "caution": "The crystal's structure or ground state is in some doubt; see the notes after the results.", "structure": {"cell": {"a": 5.196, "b": 7.622, "c": 5.257, "beta": 90.25}, "sites": [["Zn", "2e", 0.0113, 0.25, 0.5526], ["Zn", "2e", 0.5214, 0.25, 0.0185], ["Fe", "2a", 0, 0, 0], ["Sb", "2d", 0.5, 0, 0.5], ["O", "2e", 0.6305, 0.25, 0.4215], ["O", "2e", 0.8881, 0.25, 0.9222], ["O", "4f", 0.1794, 0.0668, 0.3268], ["O", "4f", 0.3333, 0.0668, 0.818]], "relaxed_in": "r²SCAN+U (U = 2.5 eV on Fe)", "starting_structure": "a calculated one from the Alexandria database"}, "values": {"is_altermagnet": false, "largest_spin_moment_within_a_sphere_μB": 4.02, "best_other_order_less_best_altermagnet_meV_per_magnetic_atom": -7.2}, "ground_state": {"method": "r²SCAN+U", "program": "dft", "energy_above_hull_meV_per_atom": 73, "magnetic_order": "antiferromagnetic"}, "notes_on_the_results": {"notes": ["In the calculated order, spins are opposed in all of the Fe–Fe pairs at 3.81 Å and in all at 5.20 Å. The real crystal's pattern can be another.", "It isn't an altermagnet, since a translation takes one spin's atoms to the other's, which makes the two spins' bands the same at every k-point. Of the orders that were searched, the best altermagnet lies 7.2 meV per Fe higher. That compares the best order of each sort on the structure and k-points of the search's rougher runs, and so leaves out what each gains by relaxing.", "The remaining notes are on the crystal's structure and ground state.", "Another structure of this formula, one from Alexandria in space group R3, lies 51 meV per atom below the crystal."]}}